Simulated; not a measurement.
{"formula": "Ce9Ni26P12", "space_group": "P-6m2", "property": "plasma frequency and Fermi velocity", "method": {"name": "r²SCAN", "program": "The DFT code and BoltzTraP2 26.3.1", "known_error": "In our tests on 28 metals, its plasma frequencies missed the measured ones by 13% in the median and were mostly too high, most of all in the magnets Fe and FeSn, at 1.7 and 2.6 times the measured."}, "notes": ["BoltzTraP2 interpolated the bands from 104 irreducible k-points. The sums over the Fermi surface are at 300 K, without spin–orbit coupling. The plasma frequency is Drude's, unscreened. All electrons are taken to have one mean free path λ, which isn't calculated. Correlations that make electrons heavier are left out.", "These are the figures of the magnetic order that is given, and can change much with that order.", "Where Ce's 4f states lie at the Fermi level, their correlation can make the real velocity and plasma frequency far lower.", "The remaining notes are on the crystal's structure and ground state.", "r²SCAN leaves the 4f electron of trivalent Ce at the Fermi level, which can make an insulator a metal. A partly filled 4f shell has several states in r²SCAN, and a calculation can end in one that is up to 0.1 eV per atom above the lowest.", "r²SCAN can give a metal moments that are too large, or that the real one lacks, and can choose the wrong order."], "caution": "The crystal's structure or ground state is in some doubt; see the notes after the results.", "values": {"plasma_frequency_eV": 1.07, "rms_fermi_velocity_1e5_m_per_s": 0.9, "resistivity_times_mean_free_path_1e-16_ohm_m2": 42.5, "lowest_plasma_frequency_eV": 0.57, "highest_plasma_frequency_eV": 1.67, "resistivity_times_mean_free_path_along_best_axis_1e-16_ohm_m2": 18.2, "resistivity_times_mean_free_path_along_worst_axis_1e-16_ohm_m2": 128, "spin_polarisation_of_current_percent": -1}, "structure": {"cell": {"a": 14.229, "c": 3.826}, "sites": [["Ce", "3j", 0.2415, 0.7585, 0], ["Ce", "3j", 0.5259, 0.4741, 0], ["Ce", "3k", 0.9092, 0.0908, 0.5], ["Ni", "1a", 0, 0, 0], ["Ni", "1d", "1/3", "2/3", 0.5], ["Ni", "3j", 0.7313, 0.2687, 0], ["Ni", "3k", 0.144, 0.856, 0.5], ["Ni", "3k", 0.432, 0.568, 0.5], ["Ni", "3k", 0.6107, 0.3893, 0.5], ["Ni", "6l", 0.0035, 0.285, 0], ["Ni", "6m", 0.4093, 0.121, 0.5], ["P", "3j", 0.0932, 0.9068, 0], ["P", "3j", 0.8186, 0.1814, 0], ["P", "6m", 0.0571, 0.3874, 0.5]], "relaxed_in": "r²SCAN", "starting_structure": "a measured one from the Crystallography Open Database"}, "ground_state": {"method": "r²SCAN", "program": "dft", "energy_above_hull_meV_per_atom": 40, "magnetic_order": "ferrimagnetic", "kind_of_order_is_decided_in_this_method": false}, "notes_on_the_results": {"notes": ["The plasma frequency is 0.57 eV in the ab plane and 1.67 along c, with a root mean square of 1.07.", "The resistivity times λ is 128 × 10⁻¹⁶ Ω m² in the ab plane and 18.2 along c, with a harmonic mean of 42.5.", "The mean plasma frequency is 0.76 eV for the majority spin and 0.76 eV for the minority spin, which add in squares. In these sums the two spins have 0.49 and 0.28 states per eV and atom, with root-mean-square velocities of 0.80 and 1.06 × 10⁵ m/s. With one relaxation time, the current's spin polarisation is 1%, in favour of the minority spin.", "The remaining notes are on the crystal's structure and ground state.", "Its volume ends 6% smaller than in the measured structure from which it began, which is beyond the usual error.", "An atom of Ni has a shortest bond of 2.30 Å, against 2.43 in the starting structure. So it may have ended in a lower spin state than the real crystal's, and then the structure, moments and gap aren't the real one's.", "The magnetic order is undecided, since the lowest states are too close to rank with confidence."]}, "run_times": {"this_property": ["r²SCAN single point, 9 runs (47 atoms, spin-polarised): from 2.5 min to 5.4 min (both of those: 81 k-points, light settings) on 16 vCPUs (Intel Xeon), summing to 33 min.", "r²SCAN single point with band energies, 9 runs (47 atoms, 208 k-points, spin-polarised): from 5.9 min (bands at 28 k-points) to 14 min (bands at 108 k-points) on 16 vCPUs (Intel Xeon), summing to 92 min.", "BoltzTraP2, band interpolation and Boltzmann transport, 3 runs (47 atoms, 74 bands): from 11 s (28 irreducible k-points) to 12 s (104 irreducible k-points) on 4 vCPUs (AMD EPYC), summing to 35 s.", "Together these used 33 vCPU-hours."]}}